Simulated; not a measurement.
{"formula": "C6H16F4N2Si", "space_group": "P2_1", "property": "orbital make-up of the electronic states", "method": {"name": "r²SCAN+rVV10, with Löwdin's projections of the states", "program": "our DFT code", "known_error": "In our tests on 61 crystals, our DFT code and VASP agreed within 0.05 eV on a centre and 1 point on a share nine times in ten, but another choice of orbitals often changes a share by 10 to 60% of itself, and typically moves a centre by 0.1 eV, or by 0.3 for an early metal's d and 0.7 for a metal's p."}, "notes": ["Our DFT code projects the states on free atoms' orbitals, made orthogonal by Löwdin's method, and our own script averages over energy, so counts and shares are approximate.", "A shell's centre is the mean energy of the middle 80% of its filled states, over all its element's atoms, and its marks are the means around their 10% and 90% points. Its count includes its share of the bonds, so a formally empty shell has one too.", "Energies are from the valence-band top, and states are counted down to −12 eV. A shell may have gaps between its marks, so its centre is a mean and needn't be a level. Weight in a distant band can pull a mark far out, and the centre too.", "The shares of the highest filled and the lowest empty state are means over any states that are degenerate with them. Those within 0.3 eV can differ, since a flatter band nearby can outweigh that state.", "The remaining notes are on the crystal's structure and ground state.", "In a crystal of molecules, the gap in r²SCAN+rVV10 was typically 35 to 45% narrower than by G₀W₀ in our tests."], "caution": "Some of these results are doubtful; see the notes after them.", "values": {"filled_shells": {"N 2p": {"electrons_per_atom": 3.7, "centre_eV": -4.33, "lower_mark_eV": -10.7, "upper_mark_eV": -0.3}, "H 1s": {"electrons_per_atom": 0.8, "centre_eV": -4.44, "lower_mark_eV": -10.7, "upper_mark_eV": -1.4}, "Si 3p": {"electrons_per_atom": 0.8, "centre_eV": -4.26, "lower_mark_eV": -7.0, "upper_mark_eV": -0.9}, "C 2p": {"electrons_per_atom": 3.1, "centre_eV": -3.56, "lower_mark_eV": -6.8, "upper_mark_eV": -1.5}, "F 2p": {"electrons_per_atom": 5.7, "centre_eV": -2.64, "lower_mark_eV": -5.2, "upper_mark_eV": -1.1}}, "shares_within_0.3_eV_of_the_valence_band_top_percent": {"N 2p": 48, "H 1s": 18, "C 2p": 14, "F 2p": 13, "Si 3p": 2, "the rest": 4}, "shares_within_0.3_eV_of_the_conduction_band_bottom_percent": {"H 1s": 42, "C 2p": 12, "Si 3p": 1, "N 2p": 1, "the rest": 43}, "shares_of_the_highest_filled_state_percent": {"N 2p": 48, "H 1s": 17, "C 2p": 15, "F 2p": 13, "Si 3p": 2, "the rest": 4}, "shares_of_the_lowest_empty_state_percent": {"H 1s": 44, "C 2p": 11, "Si 3p": 2, "N 2p": 1, "the rest": 42}}, "structure": {"cell": {"a": 6.218, "b": 10.468, "c": 7.549, "beta": 112.62}, "sites": [["N", "2a", 0.1997, 0, 0.1039], ["N", "2a", 0.2629, 0.1415, 0.4304], ["H", "2a", 0.0212, 0.3791, 0.8157], ["H", "2a", 0.0271, 0.0127, 0.4795], ["H", "2a", 0.0432, 0.0895, 0.8343], ["H", "2a", 0.0357, 0.2986, 0.3251], ["H", "2a", 0.0877, 0.6003, 0.7344], ["H", "2a", 0.1094, 0.4531, 0.1307], ["H", "2a", 0.1202, 0.6011, 0.0195], ["H", "2a", 0.0923, 0.2562, 0.5659], ["H", "2a", 0.2068, 0.8165, 0.9905], ["H", "2a", 0.2728, 0.8863, 0.3495], ["H", "2a", 0.31, 0.3365, 0.5079], ["H", "2a", 0.3578, 0.9359, 0.9164], ["H", "2a", 0.3582, 0.1155, 0.7288], ["H", "2a", 0.4097, 0.657, 0.3419], ["H", "2a", 0.4822, 0.8732, 0.1518], ["H", "2a", 0.4756, -0.0004, 0.618], ["Si", "2a", 0.415, 0.1489, 0.2334], ["C", "2a", 0.0112, 0.5385, 0.0642], ["C", "2a", 0.0661, 0.0492, 0.3596], ["C", "2a", 0.1274, 0.9426, 0.2531], ["C", "2a", 0.1697, 0.2669, 0.4588], ["C", "2a", 0.3201, 0.8997, 0.0363], ["C", "2a", 0.4329, 0.0999, 0.6213], ["F", "2a", 0.2026, 0.2479, 0.1082], ["F", "2a", 0.4036, 0.5369, 0.6372], ["F", "2a", 0.4158, 0.766, 0.6409], ["F", "2a", 0.478, 0.6449, 0.9358]], "relaxed_in": "r²SCAN+rVV10", "starting_structure": "a measured one from the Crystallography Open Database"}, "ground_state": {"method": "r²SCAN+rVV10", "program": "our DFT code", "energy_above_hull_meV_per_atom": 116, "magnetic_order": "none"}, "notes_on_the_results": {"notes": ["What a shell has below the lowest energy that is counted, as in the 2s bands of N, O and F, is left out, so its count can be short. That limit may run through a band here, so the marks and centres of N 2p and H 1s may depend on it.", "The rest of the states lies in shells that aren't named, such as most elements' outer s, or in no orbital, as between the atoms. At the conduction-band bottom it is so large that the named shells are a poor description.", "The remaining notes are on the crystal's structure and ground state.", "Its volume ends 5% smaller than in the measured structure from which it began. The calculation leaves out thermal and zero-point expansion."]}, "run_times": {"this_property": ["Our DFT code, r²SCAN+rVV10 single point with density of states (58 atoms, 60 k-points, 480-point k-mesh for the density of states): 3.0 min on 16 vCPUs (AMD EPYC)."]}}